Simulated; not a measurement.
{"formula": "Rb2K2IrO4", "space_group": "C2/m", "property": "band gap", "method": {"name": "HSE06, without phonons or spin–orbit coupling", "program": "dft", "known_error": "In our one test on a magnet of a 4d or 5d metal HSE06's gap was about 2 eV wider than the measured one, and in 44 magnetic insulators of 3d metals it missed by 0.7 eV on average."}, "notes": ["Whether the gap is direct is judged in the zone of the magnetic cell, which is twice as large as the crystal's primitive cell and folds its bands.", "Spin–orbit coupling, which is left out, may change this gap.", "The remaining notes are on the crystal's structure and ground state.", "The magnetic orders were compared without spin–orbit coupling, which is strong on Ir, and can change which is lowest.", "r²SCAN can choose the wrong magnetic order, or give one to a crystal that really has none."], "caution": "The crystal's structure or ground state is in some doubt; see the notes after the results.", "structure": {"cell": {"a": 9.17, "b": 6.386, "c": 6.433, "beta": 104.08}, "sites": [["Rb", "4i", 0.1908, 0, 0.5871], ["K", "4i", 0.3736, 0, 0.1233], ["Ir", "2a", 0, 0, 0], ["O", "8j", 0.103, 0.2116, 0.1914]], "relaxed_in": "r²SCAN", "starting_structure": "a calculated one from the Open Quantum Materials Database"}, "values": {"band_gap_eV": 2.34, "gap_type": "indirect", "least_direct_gap_eV": 2.41, "band_gap_with_spin_orbit_eV": null}, "ground_state": {"method": "r²SCAN", "program": "dft", "energy_above_hull_meV_per_atom": 7, "band_gap_eV": 1.02, "band_gap_with_spin_orbit_eV": 0.94, "magnetic_order": "antiferromagnetic"}, "notes_on_the_results": {"notes": ["HSE06 with spin–orbit coupling isn't set up here for magnets. The change that the coupling makes in r²SCAN would leave a gap of 2.26 eV, but what it does to this partly filled shell there needn't hold in HSE06.", "The remaining notes are on the crystal's structure and ground state.", "The crystal lies 7 meV per atom above another structure of this formula, one from OQMD in space group C2/m too but with its atoms arranged differently."]}, "run_times": {"this_property": ["HSE06 single point with band energies (18 atoms, 24 k-points, bands at 6 k-points, spin-polarised): 96 s on 16 vCPUs (Intel Xeon)."]}}